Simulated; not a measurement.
{"formula": "InVO4", "space_group": "Cmcm", "property": "band gap's change with temperature", "method": {"name": "the non-adiabatic theory of Allen, Heine and Cardona, with r²SCAN's electrons and harmonic phonons from displaced atoms in a supercell, and a learned potential's thermal expansion", "program": "VASP 6.6.1, with our DFT code for the Born charges, the electronic permittivity and the expansion's effect on the gap; UPET 0.3.1 for the learned potentials; phonopy 4.13.0 to test the phonons; and our own scripts for the force constants, the longest polar waves, Fröhlich's estimate and the expansion", "known_error": "In our tests on tetrahedral group IV, III–V and II–VI semiconductors, 12 slopes near 300 K were typically 12% off measurement, mostly too gentle, and 15 zero-point shifts 40% off (most against the values in Miglio et al., arXiv:2011.12765), mostly too large in size, but other crystals may err far more: in LiH the method missed nearly all of the gap's measured fall from 0 to 300 K."}, "notes": ["Each shift, and each change of the cell, is from the static crystal, whose atoms are at rest. A band edge's shift is positive upward in energy. The edges' wave vectors are the ground state's, and a real or warm crystal may order its valleys otherwise. Excitons, spin–orbit coupling and the phonons' anharmonicity are left out.", "The thermal expansion is by the quasi-harmonic approximation to first order, in the learned potential PET-OMAD, on a structure that the potential relaxed and DFT didn't. Its strains are put on the cell that is given, and DFT gives their effect on the gap.", "Such potentials' expansions are typically 10 to 20% off measurement, and sometimes far more, and they often err on which axis expands more.", "The phonons were calculated in one supercell, of 48 atoms and with one wave vector for its electrons, and interpolated to a mesh of 16×16×12, with a correction for longer polar waves.", "A broadening of the levels by 20 meV leaves the polar phonons' part of the slope unsure by about 20%, and usually too steep.", "Fröhlich's binding, αħω, is what the field of the polar phonons alone would give a carrier at its band edge, and is only for comparison. Its mass is the square of the mean of √m over directions and over the edge's bands, a polar phonon's energy from the edge.", "A band edge's k is in the reciprocal vectors of the cell that is given.", "The gap at 300 K is the ground state's gap plus the shift, so it has that gap's error.", "The remaining notes are on the crystal's structure and ground state.", "In our tests on thirteen oxides of pentavalent V, the gap in r²SCAN was from 13% narrower than the measured one to 30% wider, and more often wider."], "values": {"slope_at_300_K_meV_per_K": -0.68, "zero_point_shift_meV": -478, "shift_at_300_K_meV": -594, "change_from_0_to_300_K_meV": -116, "band_gap_at_300_K_in_r²SCAN_eV": 3.0, "by_vibrations_at_a_fixed_lattice": {"slope_at_300_K_meV_per_K": -0.67, "zero_point_shift_meV": -471, "shift_at_300_K_meV": -586}, "by_thermal_expansion": {"slope_at_300_K_meV_per_K": -0.01, "zero_point_shift_meV": -6, "shift_at_300_K_meV": -8}, "valence_edge_at_a_fixed_lattice": {"at": "the zone-boundary point k = (0, 1, 0)", "slope_at_300_K_meV_per_K": 0.35, "zero_point_shift_meV": 220, "shift_at_300_K_meV": 279}, "conduction_edge_at_a_fixed_lattice": {"at": "the zone-boundary point k = (0, 1, 0)", "slope_at_300_K_meV_per_K": -0.32, "zero_point_shift_meV": -251, "shift_at_300_K_meV": -307}, "frohlich_coupling": {"hole": 2.8, "electron": 4.2}, "frohlich_binding_meV": {"hole": 173, "electron": 268}, "frohlich_mass_m_e": {"hole": 1.5, "electron": 3.5}, "mean_electronic_permittivity": 3.9, "mean_static_permittivity": 8.8, "mean_polar_phonon_meV": 63, "mean_phonon_meV": 49, "rms_displacement_along_one_axis_pm": {"O": {"0 K": 5.9, "300 K": 9.5}, "V": {"0 K": 3.8, "300 K": 7.3}, "In": {"0 K": 3.5, "300 K": 7.8}}, "volume_change_in_a_learned_potential_percent": {"0 K": 0.68, "300 K": 0.89}, "axes_change_at_300_K_in_a_learned_potential_percent": {"a": 0.2, "b": 0.32, "c": 0.37}}, "structure": {"cell": {"a": 5.745, "b": 8.523, "c": 6.645}, "sites": [["In", "4a", 0, 0, 0], ["V", "4c", 0, 0.3599, 0.25], ["O", "8f", 0, 0.248, 0.0458], ["O", "8g", 0.2431, 0.9752, 0.25]], "relaxed_in": "r²SCAN", "starting_structure": "a measured one from the Crystallography Open Database"}, "ground_state": {"method": "r²SCAN", "program": "our DFT code", "energy_above_hull_meV_per_atom": 0, "band_gap_eV": 3.6, "magnetic_order": "none"}, "notes_on_the_results": {"notes": ["A second learned potential, PET-MAD, gives its own expansion, likewise of a structure that it relaxed, which moves the gap by −8 meV at 0 K and −10 meV at 300 K, with a slope of −0.019 meV/K.", "Halving that mesh moves the shifts at 0 and 300 K by 7 and 6 meV, and the slope by 0.00 meV/K.", "In VASP's runs for the vibrations, the gap between the wave vectors of the ground state's edges is 3.55 eV before any shift."]}, "run_times": {"this_property": ["Our DFT code, r²SCAN single point, 8 runs (12 atoms): from 4 s (60 k-points) to 17 s (240 k-points) on 4 vCPUs (AMD EPYC), summing to 87 s.", "Our DFT code, r²SCAN DFPT permittivity and Born charges with their ground state (12 atoms, 60 k-points): 39 s on 16 vCPUs (AMD EPYC).", "The learned potential PET-OMAD, relaxation, and quasi-harmonic phonons in supercells (12-atom unit cell): 2.0 min on 4 vCPUs (AMD EPYC).", "Our DFT code, r²SCAN single point with band energies, 10 runs (12 atoms, 60 k-points): from 4 s (bands at 4 k-points) to 10 s (bands at 33 k-points) on 4 vCPUs (AMD EPYC), summing to 63 s.", "The learned potential PET-MAD, relaxation, and quasi-harmonic phonons in supercells (12-atom unit cell): 2.2 min on 4 vCPUs (AMD EPYC)."]}}